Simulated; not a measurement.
{"formula": "Na5ErMo4O16", "space_group": "I4_1/a", "property": "large polarons", "method": {"name": "r²SCAN, by Fröhlich's model and Feynman's solution of it, from the band masses, the Born charges and the vibrations at Γ", "program": "our DFT code", "known_error": "In our tests on six simple semiconductors and halides, the electrons' coupling lay within 20% of the value that follows from measurements in five (listed by Devreese, arXiv:cond-mat/0004497) and was half of it in CuCl (whose measured phonon we took from memory), and holes, edges of d or f bands and compounds of Pb, Bi or Po weren't tested; none of those tests used our PAW files with 4f in the core."}, "notes": ["With 4f held in the core, the band edges are those of the other electrons, and the real crystal may have a 4f level between them.", "Masses are in electron masses, at the polar phonons' energy from each band edge, and α is the Fröhlich coupling. The model leaves out short-range forces, which can trap a carrier whatever its α.", "The remaining notes are on the crystal's structure and ground state.", "Er is calculated as trivalent, with its 4f electrons held in the core, so their moment and levels are left out. Its PAW file is pslibrary's, regenerated with an added f projector that was set by agreement with VASP.", "The gap in r²SCAN is usually too narrow, but the 4f levels that are left out, above all Pr's and Tb's, can really lie inside a wide gap, and make the real one narrower still."], "caution": "Some of these results are doubtful; see the notes after them.", "structure": {"origin_choice": 2, "cell": {"a": 11.342, "c": 11.294}, "sites": [["Na", "4a", 0, 0.25, 0.125], ["Na", "16f", 0.12, 0.0455, 0.8444], ["Er", "4b", 0, 0.25, 0.625], ["Mo", "16f", 0.0927, 0.0678, 0.364], ["O", "16f", 0.0309, 0.3977, 0.2755], ["O", "16f", 0.061, 0.3621, 0.7875], ["O", "16f", 0.0817, 0.428, 0.5607], ["O", "16f", 0.1802, 0.4654, 0.9791]], "relaxed_in": "r²SCAN", "starting_structure": "a calculated one from the Materials Project"}, "values": {"electron_frohlich_coupling": 6.13, "electron_polaron_binding_meV": null, "electron_polaron_mass_m_e": null, "hole_frohlich_coupling": 8.85, "hole_polaron_binding_meV": null, "hole_polaron_mass_m_e": null, "mean_longitudinal_polar_phonon_meV": 52}, "ground_state": {"method": "r²SCAN", "program": "our DFT code", "energy_above_hull_meV_per_atom": 0, "magnetic_order_without_4f_moments": "none"}, "notes_on_the_results": {"notes": ["ε∞ is 3.14 and ε₀ is 7.71, and 1/ε∞ − 1/ε₀, as a mean over directions, is 0.188. The longitudinal polar modes that screen most lie between 26 and 117 meV. One mean stands for them only roughly.", "Electrons, at Γ: the conductivity mass is 3.6, and α uses ⟨√m⟩² = 3.7. Summed over the polar modes, α is 6.13, and with a mean phonon of 53 meV the length √(ħ/2mω) is 4.4 Å. The polaron is bound by 361 meV, and its mass is 33. The polaron's binding and mass count as no value, since so strongly coupled a carrier may well trap itself and hop, which a large polaron's model doesn't describe.", "Holes, at Γ: the conductivity mass is 7.5, and α uses ⟨√m⟩² = 7.6, over 2 bands. Summed over the polar modes, α is 8.85, and with a mean phonon of 52 meV the length √(ħ/2mω) is 3.1 Å. The polaron is bound by 586 meV, and its mass is 490. The bands' mixing, which is left out, would make the polaron heavier. By direction and band, the masses run from about 3.9 to 18 or more, so one mass stands for them only roughly. The polaron's binding and mass count as no value, since so strongly coupled a carrier may well trap itself and hop, which a large polaron's model doesn't describe."]}, "run_times": {"this_property": ["Our DFT code, r²SCAN DFPT Γ-point phonons, permittivity and Born charges with their ground state (52 atoms, 16 k-points): 24 min on 16 vCPUs (AMD EPYC).", "Our DFT code, r²SCAN single point with band energies (52 atoms, 16 k-points, bands at 49 k-points): 18 s on 16 vCPUs (AMD EPYC).", "Together these used 6.4 vCPU-hours."]}}